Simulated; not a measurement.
{"formula": "K2SO4", "space_group": "Pnma", "property": "the elastic constants, and the bulk, shear and Young's moduli", "method": {"name": "small strains, starting from the crystal as relaxed in revPBE", "program": "our DFT code", "run_in": "revPBE", "as_run": ["Our DFT code strained the relaxed crystal, in revPBE."], "by_quantity": ["bulk modulus: revPBE, Hill's mean"], "in_general": "The cell is strained slightly along each independent direction, its atoms are relaxed, and the elastic constants are read from the stresses, in the ground state's own method and magnetic order. The moduli are Hill's means for a dense polycrystal at 0 K. They say how a perfect crystal gives at first, and nothing of when it yields or breaks. Our DFT code, VASP or ABINIT gives the forces and stresses, and our own scripts fit the constants to them. Outside our DFT code they also relax the atoms, and they correct VASP's stress for its cutoff."}, "notes": ["Our DFT code strained the relaxed crystal, in revPBE."], "structure": {"cell": {"a": 7.818, "b": 6.013, "c": 10.596}, "sites": [["K", "4c", -0.0058, 0.25, 0.1982], ["K", "4c", 0.3245, 0.25, 0.921], ["S", "4c", 0.2731, 0.25, 0.5874], ["O", "4c", 0.1901, 0.25, 0.4583], ["O", "4c", 0.4636, 0.25, 0.5745], ["O", "8d", 0.2164, 0.0451, 0.6581]], "relaxed_in": "revPBE", "starting_structure": "a measured one from the Crystallography Open Database"}, "values": {"bulk_modulus_in_GPa": 16, "shear_modulus_in_GPa": 9, "Young's_modulus_in_GPa": 24}, "notes_on_the_results": {"notes": ["Elastic constants in GPa (atoms relaxed under strains of about 1%, x along a and y in the plane of a and b): C₁₁ = 31.2, C₁₂ = 12.2, C₁₃ = 7.1, C₂₂ = 35.3, C₂₃ = 13.5, C₃₃ = 21.0, C₄₄ = 6.3, C₅₅ = 10.9, C₆₆ = 13.6.", "A polycrystal, by Hill's mean: bulk modulus 16.3 GPa, shear modulus 9.3 GPa, Young's modulus 23.5 GPa, Poisson's ratio 0.26."]}, "run_times": {"this_calculation": ["Our DFT code, revPBE relaxation in a fixed cell for the elastic constants, 7 runs (28 atoms, 54 k-points): from 28 s (5 steps) to 89 s (9 steps) on 16 vCPUs, summing to 6.3 min."]}}